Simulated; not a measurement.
{"formula": "Cs2SnPoSe2", "space_group": "C2/m", "property": "relaxed structure and formation energy", "method": {"name": "r²SCAN+rVV10", "program": "our DFT code", "known_error": "On compounds with a large volume per atom in our tests, it missed measured formation enthalpies by 0.06 eV per atom and volumes by 1.7% on average."}, "notes": ["A learned potential took the relaxation's first steps, and DFT finished it. No distortion of lower symmetry was looked for, except any that an order of spins or orbitals brings, so the crystal may be unstable against one.", "The values with spin–orbit coupling rest on a further run, with no atom moved. All the others leave it out. In our tests on six compounds, our DFT code and VASP differed by 0.01 eV per atom on average in the coupling's effect on the formation energy.", "The hull is built from a list of measured and predicted phases of these elements, in the same method. Most of those were relaxed by a learned potential and then loosely by DFT, which in a few left the potential's cell as it was.", "Without spin–orbit coupling, which lowers free atoms of Tl, Pb, Bi and Po, the cohesive energy is too high.", "The density takes Po's mass number as 209.", "A label such as Cs1 counts that element's sites, in the structure's order.", "Our list of phases has no other structure of this formula, so none was compared.", "Nearly all the compounds of Po from which the hull is built are copies of like elements' compounds, so a missing competing phase is likelier than usual.", "Polonium has no stable isotope, so this crystal is radioactive.", "Without spin–orbit coupling, the gap in r²SCAN+rVV10 of a compound of Pb, Bi or Po can be far wider than the real one, as it is in PbTe and Bi₂Te₃.", "With spin–orbit coupling a gap in r²SCAN+rVV10 is usually too narrow, so it needn't be nearer the real one than the gap without."], "values": {"formation_energy_eV_per_atom": -0.982, "energy_above_hull_meV_per_atom": 11, "cohesive_energy_eV_per_atom": 3.13, "band_gap_eV": 1.4, "gap_is_direct": false, "least_direct_gap_eV": 1.53, "density_g_per_cm3": 4.98, "volume_Å3_per_atom": 41.8, "magnetic_order": "none", "formation_energy_with_spin_orbit_eV_per_atom": -0.966, "band_gap_with_spin_orbit_eV": 1.17, "least_direct_gap_with_spin_orbit_eV": 1.26, "dimensions_of_bonding": 3, "is_polar": false, "nearest_neighbours_Å": {"Sn–Se": 2.48, "Sn–Po": 2.79, "Cs–Se": 3.49}, "neighbours": {"Cs1": "4 Se (1 at 3.49, 1 at 3.68 and 2 at 3.90 Å) and 2 Po at 3.88 Å [CsSe₄, with angles of 58, 88, 98 and 150°]", "Cs2": "5 Se (1 at 3.58, 2 at 3.88 and 2 at 3.93 Å) and 2 Po at 3.91 and 3.94 Å", "Sn": "3 Se (1 at 2.48 and 2 at 2.63 Å) and 1 Po at 2.79 Å [SnSe₃, with angles of 94 and 109°]", "Po": "1 Sn at 2.79 Å", "Se1": "2 Sn at 2.63 Å (86° apart) and 4 Cs (2 at 3.88 and 2 at 3.90 Å) [SeSn₂Cs₄ trigonal prism]", "Se2": "1 Sn at 2.48 Å and 5 Cs at 3.49 to 3.93 Å [SeSnCs₅ octahedron, uneven bonds, angles 77 to 103°]"}, "shortest_distances_of_other_pairs_Å": {"Sn–Sn": 3.6, "Po–Po": 3.71}, "lowest_mixture_of_other_formulas": [{"formula": "Cs2SnPo4", "space_group": "Pnma", "share_of_atoms": 0.292, "formation_energy_eV_per_atom": -0.655, "structure_is_by_analogy": true}, {"formula": "Cs3SnSe3", "space_group": "C2/c", "share_of_atoms": 0.292, "formation_energy_eV_per_atom": -1.247, "structure_is_by_analogy": true}, {"formula": "Cs2SnSe3", "space_group": "C2/m", "share_of_atoms": 0.25, "formation_energy_eV_per_atom": -1.111, "structure_is_from": "the Materials Project"}, {"formula": "CsSnSe2", "space_group": "Pnma", "share_of_atoms": 0.167, "formation_energy_eV_per_atom": -0.961, "structure_is_from": "Alexandria"}], "energy_above_that_mixture_meV_per_atom": 11}, "structure": {"cell": {"a": 14.533, "b": 7.658, "c": 10.772, "beta": 123.2}, "sites": [["Cs", "4i", 0.0811, 0, 0.3622], ["Cs", "4i", 0.2723, 0, 0.1396], ["Sn", "4i", 0.3844, 0, 0.8106], ["Po", "4i", 0.4096, 0, 0.5718], ["Se", "4g", 0, 0.2488, 0], ["Se", "4i", 0.1973, 0, 0.7631]], "relaxed_in": "r²SCAN+rVV10", "before_relaxation": {"source": "a guess, made by putting other elements into another crystal's structure, with its cell estimated from like compounds, by learned potentials and a fit to DFT's volumes", "space_group": "C2/m", "cell": {"a": 14.608, "b": 7.752, "c": 10.776, "beta": 123.17}, "sites": [["Cs", "4i", 0.0823, 0, 0.3619], ["Cs", "4i", 0.2661, 0, 0.1328], ["Sn", "4i", 0.3857, 0, 0.8074], ["Po", "4i", 0.4214, 0, 0.5757], ["Se", "4g", 0, 0.2509, 0], ["Se", "4i", 0.1986, 0, 0.7592]]}}, "notes_on_the_results": {"notes": ["Through its 3 Se, Sn shares an edge with 1 Sn. That count leaves out Cs and Po.", "The formation energy is relative to bcc Cs, grey Sn, simple cubic Po and trigonal Se.", "The relaxed crystal is itself among the listed phases, one built by analogy with a form of Cs₂SnTeSe₂.", "No moments survive from a start with parallel spins.", "The band gap is indirect, from the zone-boundary point k = (1, 0, 0) to Γ. The least direct gap lies at Γ. Here k is in the reciprocal axes of the conventional cell."]}, "run_times": {"relaxation_and_ground_state": ["The learned potential PET-MAD, first guess at the structure, which DFT may not use (12 atoms): 11 s on 4 vCPUs (AMD EPYC).", "Our DFT code, r²SCAN+rVV10 single point, 2 runs (12 atoms): 30 s (16 k-points) and 1.7 min (18 k-points, spin-polarised) on 4 vCPUs (Intel Xeon).", "Our DFT code, r²SCAN+rVV10 relaxation, 2 runs (12 atoms): 32 s (100 k-points, 2 steps) and 2.0 min (18 k-points, 15 steps) on 16 vCPUs (Intel Xeon).", "Our DFT code, r²SCAN+rVV10 single point with band energies, 2 runs (12 atoms, 24 k-points): 19 s (bands at 30 k-points) and 24 s (bands at 60 k-points) on 16 vCPUs (Intel Xeon).", "Our DFT code, r²SCAN+rVV10+SOC single point with band energies, 2 runs (12 atoms, 16 k-points): 75 s (bands at 9 k-points) and 13 min (with a search for the band edges over many further k-points) on 16 vCPUs (Intel Xeon).", "Together these used 5.0 vCPU-hours."]}}